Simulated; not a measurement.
{"formula": "AuGeS", "space_group": "Pmn2_1", "property": "electric field gradients and quadrupole couplings", "method": {"name": "r²SCAN", "program": "dft", "known_error": "These runs use's own PAW data, which differ from the ground state's."}, "notes": ["The gradients are for atoms at rest. Vzz is the tensor's principal value of largest size. A coupling is the size of eQVzz/h, for the isotope's tabulated quadrupole moment Q (Stone, IAEA, INDC(NDS)-0833, 2021).", "Spin–orbit coupling is left out, which can move the gradients at and beside Au. In our tests it moved some heavy elements' by next to nothing, and Bi's in Bi₂Se₃ by over half."], "caution": "Some of these results are doubtful; see the notes after them.", "structure": {"cell": {"a": 3.937, "b": 5.08, "c": 6.068}, "sites": [["Au", "2a", 0, 0.236, 0], ["Ge", "2a", 0, 0.0608, 0.3904], ["S", "2a", 0, 0.4282, 0.6104]], "relaxed_in": "r²SCAN", "starting_structure": "a calculated one from the Alexandria database"}, "values": {"sites": {"Au": {"Vzz_1e21_V_per_m2": -8.66, "asymmetry": 0.25, "Vzz_axis": "at 19° to its shortest bond (to Ge)", "isotope": "197Au", "quadrupole_coupling_size_MHz": 115, "highest_NQR_line_MHz": 57.9}, "Ge": {"Vzz_1e21_V_per_m2": 4.12, "asymmetry": 0.81, "isotope": "73Ge", "quadrupole_coupling_size_MHz": 19.5, "highest_NQR_line_MHz": 3.07}, "S": {"Vzz_1e21_V_per_m2": -5.93, "asymmetry": 0.68, "isotope": "33S", "quadrupole_coupling_size_MHz": 9.95, "highest_NQR_line_MHz": 5.34}}}, "ground_state": {"method": "r²SCAN", "program": "dft", "energy_above_hull_meV_per_atom": 69, "magnetic_order": "none"}, "notes_on_the_results": {"notes": ["By Löwdin's projections in the DFT code, Au's d orbitals hold 9.48 electrons, and dxy + dx²−y² − (dxz + dyz)/2 − dz² is +0.04, with z along the axis of Vzz. These counts move charge from anions to cations, so they compare only between sites with like neighbours, and to about 0.03 electron. A positive imbalance makes Vzz more positive, but uneven p orbitals, which aren't counted, often outweigh it.", "The gradient at Au is less sure than the known error says. Those of linear gold(I) were 11 to 38% too small, and those of square-planar gold(III) up to 1.9 mm/s off, most of all where the measured one is near zero.", "At Ge and S, a coarser mesh of k-points may change the gradient by up to a quarter, or by 0.04 × 10²¹ V/m² where it is small.", "Where the asymmetry is near 1, Vzz's sign and axis say little."]}, "run_times": {"this_property": ["r²SCAN single point with electric field gradients (6 atoms, 3,240 k-points): 80 s on 4 vCPUs (Intel Xeon).", "r²SCAN single point with electric field gradients on a coarser k-mesh as a check (6 atoms, 1,512 k-points): 47 s on 4 vCPUs (Intel Xeon).", "r²SCAN single point (6 atoms, 756 k-points): 39 s on 4 vCPUs (AMD EPYC).", "Together these used 11 vCPU-minutes."]}}